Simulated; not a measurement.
{"property": "hyperfine couplings of a paramagnetic defect, as ESR and ENDOR would see them", "host": "θ-Al₂O₃", "formula": "Al2O3", "defect": "Hf on a site of Al next to Si on a site of Al", "symbol": "Hf_Al–Si_Al", "charge": 1, "spin_S": "1/2", "lies_on": "site 1 of Al's 2 kinds (4 O at a mean 1.77 Å in the crystal) and site 2 of Al's 2 kinds (6 O at a mean 1.93 Å in the crystal)", "method": "Every coupling is calculated by DFT, and not measured, in the plane-wave PAW program VASP 6.6.1 (a patched build), with the tensors as in Szász, Hornos, Marsman and Gali (Phys. Rev. B 88, 075202). Each is under its method's name: the screened hybrid HSE06; DD-PBE0, an unscreened hybrid with a share of 1/ε∞ = 0.332 of exact exchange (with ε∞ from r²SCAN in our DFT code); the meta-GGA r²SCAN; or the GGA PBEsol. With less exact exchange a trapped carrier tends to spread further. The cell has 190 sites, on r²SCAN's lattice from our DFT code, with the Γ point alone, a cutoff of 400 eV and the PAW files Al_GW, Hf_sv, O and Si_GW. The starting structure and the spin came from an earlier search over sites, shapes and spins, in r²SCAN and HSE06 in our DFT code. HSE06 relaxed it at that spin, aiming at forces under 0.05 eV/Å. Each method was then made self-consistent at that one structure and spin, from HSE06's orbitals. The contact term includes VASP's perturbative term for the core's polarisation at O, which VASP finds with a GGA's potential in every method. It leaves out the frozen core's polarisation at Al, Hf and Si. No quadrupole coupling is given for Hf, as the field gradient there depends too much on the PAW file or on spin–orbit coupling. The calculation is scalar-relativistic, with no spin–orbit coupling, and so has no g shift and no orbital term. It has no vibrations either. Nuclear spins, moments and abundances are from EasySpin's table, after Stone (IAEA INDC(NDS)-0658 and 0650).", "lab_check": "Couplings of a host's own d metal, or of a guest like it, with spin in its d shell are hardly checked, and may be as poor as those of other transition metals. For transition-metal guests' own nuclei, the method missed its check against 28 measured couplings: HSE06's median error in a coupling's size was 39%, with 8 within 30%. DD-PBE0's was 39%, r²SCAN's 51% and PBEsol's 48%. Even the 16 d³ and d⁵ ions of V to Fe, which have little orbital moment, were all too small in size in HSE06, by 30 to 57%. The 5 d⁷ and d⁸ ions of Co, Ni and Cu, whose orbital term is left out, were all too large, by 15 to 216%. For nuclei other than transition-metal guests' own, the method passed its check against 73 measured couplings of 45 centres: HSE06's median error in a coupling's size was 7%, with 65 within 30%. DD-PBE0's was 7%, r²SCAN's 10% and PBEsol's 19%. HSE06's median error in 16 measured quadrupole couplings' sizes was 8%, and 58 of 71 centres had the point group of their source's model. Signs weren't checked, and many of the measured values were read from abstracts or from others' tables. Another 8 measured centres have no finished calculation.", "known_error": "In tests in HSE06 on a few centres, the largest coupling of the atom with the most spin changed by up to 7% in a cell twice as large (5 centres, in SiC, AlN, Si₃N₄ and HfO₂), by up to 3% with a higher cutoff and finer grids (9 centres), and by under 1% when relaxed further (10). In the first two of those tests, weaker couplings changed by up to 11% and 6%. All of those were at the Γ point. For five more centres in smaller cells of InGaZnO₄, In₂O₃ and ZnO, three of them at a mean-value point, the higher cutoff and finer grids changed none by over 4%. In narrower gaps the spin reaches further, and the errors are larger: for Se⁺ in Si, in PBEsol, 512 sites on a mesh changed the nearest Si's coupling by about 20%, and a weaker one by over a factor of two. Each PAW file was tested on a few small radicals or free ions, against all-electron X2C in PySCF in the same functional, with the coupling's operator by our own code. Each isotope below has VASP's error in a for the worst test with s-like spin, and for the worst with pure p or d spin, whose a comes from polarisation alone, where there was such a test. Those errors are percentages of the all-electron HSE06 value, and a positive one lies on the side away from zero. With p or d spin, much of r²SCAN's and PBEsol's difference from HSE06 in a is this error in the core's treatment, so b and the atoms' spins compare the functionals more fairly. The field gradients weren't tested in that way. Quadrupole couplings of B, Zn, Ga, Ge and In may be somewhat off. Searching 61 defects again, with three times the random moves, found a lower state at 7 of their 183 stable charges (4%).", "definitions": "Couplings are for H = S·A·I, with the state's whole spin S, and include the sign of the isotope's magnetic moment. The isotropic part a is the contact term. The axial part b is half of the dipolar principal value of largest size, so an axial tensor has a + 2b along its axis and a − b across it. At g = 2, 28.0 MHz splits a line by 1 mT. Vzz is the electric field gradient's principal value of largest size, and η is |Vxx − Vyy|/|Vzz|. In the methods other than HSE06, b and Vzz are from the principal values whose axes lie nearest to HSE06's. An atom's spin is the net spin, in electrons, of all the space that is nearer to it than to any other atom, so a vacancy's is shared among its neighbours. The parts by angular momentum are those within its PAW sphere, which misses much of a diffuse orbital and can take in some of a neighbour's. Places are in Å from the defect's middle. They and the axes are in the Cartesian frame of the primitive cell below. A small v is a vacancy.", "notes": ["In the search this charge was never the lowest, at any Fermi level in the gap, so it would be seen only out of equilibrium, as after light or irradiation.", "Spin lies in the d shell of Hf. Except in high-spin d⁵ and octahedral d³, the missing orbital term can change its couplings by up to a factor of three, or even their sign.", "The quadrupole coupling of Al may be somewhat too small, through its PAW file."], "structure_in_HSE06": {"in_words": "One Hf lies on a 6-fold site of Al, with 6 O at 2.03 to 2.25 Å. One Si lies on a 4-fold site of Al, with 4 O at 1.63 to 1.66 Å. Those two atoms are 3.23 Å apart.", "atoms_as_element_x_y_z_spin": ["Hf 1.60 0.00 -0.20 0.43", "Si -1.60 0.00 0.20 0.00", "O -1.16 0.00 1.77 0.04", "O -2.41 1.39 -0.08 0.00", "O -2.41 -1.39 -0.09 0.00", "O -0.38 0.00 -0.93 0.00", "O 3.62 0.00 -0.04 0.00", "O 1.27 -1.77 0.75 0.08", "O 1.27 1.77 0.75 0.08", "O 1.74 -1.55 -1.82 0.02", "O 1.74 1.55 -1.82 0.02"]}, "spin_on_all_atoms_by_element": {"HSE06": {"Al": 0.21, "Hf": 0.43, "O": 0.36, "Si": 0.0}, "DD-PBE0": {"Al": 0.2, "Hf": 0.44, "O": 0.35, "Si": 0.0}, "r²SCAN": {"Al": 0.21, "Hf": 0.42, "O": 0.37, "Si": 0.0}, "PBEsol": {"Al": 0.24, "Hf": 0.36, "O": 0.39, "Si": 0.0}}, "isotopes": {"¹⁷⁷Hf": {"I": "7/2", "γ/2π_MHz/T": 1.728, "Q_barn": 3.37, "natural_abundance_percent": 18.6, "tests_on_radicals": {"with pure d spin": "none", "with s-like spin": {"all_electron_a_in_HSE06_MHz": 511, "VASP's_error_percent": {"HSE06": 10, "r²SCAN": 10, "PBEsol": 12}}, "VASP's_error_in_b_in_HSE06_percent": -7}}, "²⁹Si": {"I": "1/2", "γ/2π_MHz/T": -8.465, "natural_abundance_percent": 4.6832, "tests_on_radicals": {"with s-like spin": {"all_electron_a_in_HSE06_MHz": -416, "VASP's_error_percent": {"HSE06": 1, "r²SCAN": -5, "PBEsol": 2}}, "with pure p spin": {"all_electron_a_in_HSE06_MHz": -145, "VASP's_error_percent": {"HSE06": 3, "r²SCAN": -15, "PBEsol": 8}}, "VASP's_error_in_b_in_HSE06_percent": -1}}, "¹⁷O": {"I": "5/2", "γ/2π_MHz/T": -5.774, "Q_barn": -0.0256, "natural_abundance_percent": 0.038, "tests_on_radicals": {"with s-like spin": {"all_electron_a_in_HSE06_MHz": -275, "VASP's_error_percent": {"HSE06": 3, "r²SCAN": 15, "PBEsol": 6}}, "with pure p spin": {"all_electron_a_in_HSE06_MHz": -58.8, "VASP's_error_percent": {"HSE06": 5, "r²SCAN": 69, "PBEsol": 19}}, "VASP's_error_in_b_in_HSE06_percent": 2}}, "²⁷Al": {"I": "5/2", "γ/2π_MHz/T": 11.103, "Q_barn": 0.1466, "natural_abundance_percent": 100.0, "tests_on_radicals": {"with s-like spin": {"all_electron_a_in_HSE06_MHz": 640, "VASP's_error_percent": {"HSE06": -1, "r²SCAN": -5, "PBEsol": 0}}, "with pure p spin": {"all_electron_a_in_HSE06_MHz": -118, "VASP's_error_percent": {"HSE06": 4, "r²SCAN": 11, "PBEsol": -4}}, "VASP's_error_in_b_in_HSE06_percent": 0}}}, "about_the_shells": "No symmetry was imposed on the runs. The approximate point group has those of the crystal's operations that keep the nearby atoms within 0.07 Å (0.2 Å in a flexible network, if its bonds match), and the main spins and their couplings within 15%, in HSE06 or on a mesh if one was run. Spins and tensors are averaged over it, since the supercell and its k-point often have less symmetry than the defect. Where they split like nuclei by more than that, the group found is too low. A shell is the nuclei of one element that lie about as far from the defect's middle and whose principal values match within about 5% of the largest, by symmetry or by chance. Its values are their mean, and its place, neighbours and axis are those of one of them. Only the defect's own atoms, those with the most spin and the most strongly coupled are given, and none that lies nearly as close to the defect's image in the next cell. The values are for one frozen structure, whose spin can be gathered on fewer atoms than ESR finds. A real centre that hops or tunnels between like distortions shows their average, and one on another of the host's sites may differ.", "approximate_point_group": "Cs", "shells": [{"nucleus": "¹⁷⁷Hf", "count": 1, "role": "the defect's own and the one with the most spin in HSE06", "place_Å": "1.60 0.00 -0.20", "neighbours": "6 O at 2.03 to 2.25 Å", "spin_on_each_atom": {"HSE06": 0.43, "DD-PBE0": 0.442, "r²SCAN": 0.418, "PBEsol": 0.363}, "spin_in_its_sphere_in_HSE06": {"s": 0.009, "p": 0.006, "d": 0.341}, "isotropic_a_MHz": {"HSE06": 232, "DD-PBE0": 229, "r²SCAN": 231, "PBEsol": 241}, "axial_b_MHz": {"HSE06": -11.1, "DD-PBE0": -11.3, "r²SCAN": -9.13, "PBEsol": -10.4}, "principal_values_in_HSE06_MHz": [251, 236, 210], "axis_of_b_in_HSE06": "0.99 0.00 0.10"}, {"nucleus": "²⁹Si", "count": 1, "role": "the defect's own", "place_Å": "-1.60 0.00 0.20", "from_the_nearest_atom_with_the_most_spin_Å": 3.23, "neighbours": "4 O at 1.63 to 1.66 Å", "spin_on_each_atom": {"HSE06": 0.002, "DD-PBE0": 0.001, "r²SCAN": 0.002, "PBEsol": 0.004}, "spin_in_its_sphere_in_HSE06": {"s": 0.001}, "isotropic_a_MHz": {"HSE06": -5.91, "DD-PBE0": -4.57, "r²SCAN": -7.12, "PBEsol": -14.8}, "axial_b_MHz": {"HSE06": -0.31, "DD-PBE0": -0.31, "r²SCAN": -0.31, "PBEsol": -0.3}, "principal_values_in_HSE06_MHz": [-6.53, -5.65, -5.55], "axis_of_b_in_HSE06": "0.97 0.00 0.23"}, {"nucleus": "¹⁷O", "count": 1, "place_Å": "2.74 0.00 2.73", "from_the_nearest_atom_with_the_most_spin_Å": 3.14, "neighbours": "3 Al at 1.78 to 1.84 Å", "spin_on_each_atom": {"HSE06": 0.082, "DD-PBE0": 0.083, "r²SCAN": 0.085, "PBEsol": 0.08}, "spin_in_its_sphere_in_HSE06": {"s": 0.011, "p": 0.042}, "isotropic_a_MHz": {"HSE06": -100, "DD-PBE0": -98.9, "r²SCAN": -107, "PBEsol": -106}, "core's_part_of_a_in_HSE06_MHz": 5.93, "axial_b_MHz": {"HSE06": -9.71, "DD-PBE0": -9.83, "r²SCAN": -10.2, "PBEsol": -8.96}, "principal_values_in_HSE06_MHz": [-120, -91.3, -90.2], "axis_of_b_in_HSE06": "0.63 0.00 0.77", "quadrupole_coupling_eQVzz/h_MHz": {"HSE06": 3.49, "DD-PBE0": 3.52, "r²SCAN": 3.32, "PBEsol": 3.19}, "η_in_HSE06": 0.19}, {"nucleus": "²⁷Al", "count": 2, "place_Å": "1.66 -3.04 -0.49", "from_the_nearest_atom_with_the_most_spin_Å": 3.05, "neighbours": "6 O at 1.81 to 2.00 Å", "spin_on_each_atom": {"HSE06": 0.01, "DD-PBE0": 0.01, "r²SCAN": 0.011, "PBEsol": 0.012}, "spin_in_its_sphere_in_HSE06": {"s": 0.007, "p": 0.003, "d": 0.001}, "isotropic_a_MHz": {"HSE06": 64.4, "DD-PBE0": 60.2, "r²SCAN": 66.6, "PBEsol": 81.7}, "axial_b_MHz": {"HSE06": 1.73, "DD-PBE0": 1.74, "r²SCAN": 1.75, "PBEsol": 1.57}, "principal_values_in_HSE06_MHz": [67.9, 62.9, 62.5], "axis_of_b_in_HSE06": "-0.22 0.85 0.48", "quadrupole_coupling_eQVzz/h_MHz": {"HSE06": -5.1, "DD-PBE0": -5.18, "r²SCAN": -4.88, "PBEsol": -4.73}, "η_in_HSE06": 0.58}, {"nucleus": "¹⁷O", "count": 2, "place_Å": "1.27 -1.77 0.75", "from_the_nearest_atom_with_the_most_spin_Å": 2.04, "neighbours": "2 Al at 1.76 to 1.81 Å and 1 Hf at 2.04 Å", "spin_on_each_atom": {"HSE06": 0.077, "DD-PBE0": 0.078, "r²SCAN": 0.078, "PBEsol": 0.072}, "spin_in_its_sphere_in_HSE06": {"s": 0.003, "p": 0.026}, "isotropic_a_MHz": {"HSE06": -27.4, "DD-PBE0": -26.8, "r²SCAN": -35.5, "PBEsol": -31.1}, "core's_part_of_a_in_HSE06_MHz": 4.57, "axial_b_MHz": {"HSE06": -8.23, "DD-PBE0": -8.36, "r²SCAN": -8.34, "PBEsol": -7.36}, "principal_values_in_HSE06_MHz": [-43.9, -19.4, -19.0], "axis_of_b_in_HSE06": "-0.12 0.55 0.82", "quadrupole_coupling_eQVzz/h_MHz": {"HSE06": -1.38, "DD-PBE0": -1.39, "r²SCAN": -1.26, "PBEsol": -1.31}, "η_in_HSE06": 0.37}, {"nucleus": "²⁷Al", "count": 1, "place_Å": "4.55 0.00 3.03", "from_the_nearest_atom_with_the_most_spin_Å": 4.38, "neighbours": "6 O at 1.84 to 2.01 Å", "spin_on_each_atom": {"HSE06": 0.007, "DD-PBE0": 0.007, "r²SCAN": 0.008, "PBEsol": 0.009}, "spin_in_its_sphere_in_HSE06": {"s": 0.003, "p": 0.003, "d": 0.001}, "isotropic_a_MHz": {"HSE06": 32.4, "DD-PBE0": 28.9, "r²SCAN": 35.7, "PBEsol": 46.9}, "axial_b_MHz": {"HSE06": 1.45, "DD-PBE0": 1.42, "r²SCAN": 1.52, "PBEsol": 1.44}, "principal_values_in_HSE06_MHz": [35.3, 31.1, 30.8], "axis_of_b_in_HSE06": "1.00 0.00 -0.04", "quadrupole_coupling_eQVzz/h_MHz": {"HSE06": -4.6, "DD-PBE0": -4.62, "r²SCAN": -4.45, "PBEsol": -4.42}, "η_in_HSE06": 0.98}, {"nucleus": "¹⁷O", "count": 1, "place_Å": "-1.16 0.00 1.77", "from_the_nearest_atom_with_the_most_spin_Å": 3.4, "neighbours": "1 Si at 1.63 Å and 2 Al at 1.97 Å", "spin_on_each_atom": {"HSE06": 0.036, "DD-PBE0": 0.035, "r²SCAN": 0.035, "PBEsol": 0.038}, "spin_in_its_sphere_in_HSE06": {"s": 0.003, "p": 0.008}, "isotropic_a_MHz": {"HSE06": -27.2, "DD-PBE0": -25.5, "r²SCAN": -29.4, "PBEsol": -37.9}, "core's_part_of_a_in_HSE06_MHz": 1.08, "axial_b_MHz": {"HSE06": -2.15, "DD-PBE0": -2.18, "r²SCAN": -2.39, "PBEsol": -2.06}, "principal_values_in_HSE06_MHz": [-31.5, -25.1, -25.0], "axis_of_b_in_HSE06": "0.95 0.00 -0.31", "quadrupole_coupling_eQVzz/h_MHz": {"HSE06": -3.9, "DD-PBE0": -3.94, "r²SCAN": -3.77, "PBEsol": -3.62}, "η_in_HSE06": 0.88}, {"nucleus": "²⁷Al", "count": 2, "place_Å": "1.73 -1.43 2.42", "from_the_nearest_atom_with_the_most_spin_Å": 2.99, "neighbours": "4 O at 1.76 to 1.79 Å", "spin_on_each_atom": {"HSE06": 0.088, "DD-PBE0": 0.086, "r²SCAN": 0.087, "PBEsol": 0.087}, "spin_in_its_sphere_in_HSE06": {"s": 0.002, "p": 0.009, "d": 0.01}, "isotropic_a_MHz": {"HSE06": 11.7, "DD-PBE0": 7.83, "r²SCAN": 14.5, "PBEsol": 30.1}, "axial_b_MHz": {"HSE06": 5.54, "DD-PBE0": 5.4, "r²SCAN": 5.56, "PBEsol": 5.5}, "principal_values_in_HSE06_MHz": [22.8, 6.63, 5.78], "axis_of_b_in_HSE06": "-0.29 0.91 -0.30", "quadrupole_coupling_eQVzz/h_MHz": {"HSE06": -4.81, "DD-PBE0": -4.86, "r²SCAN": -4.56, "PBEsol": -4.66}, "η_in_HSE06": 0.79}], "agreement_between_methods": {"about": "Each is against HSE06. The overlap is 1 − Σ|s − s′|/Σ(|s| + |s′|) over all atoms, and is 1 where their spins are the same. The counts and the mean are over the shells above that have a principal value of 5 MHz or more in HSE06, and the mean is of the changes' sizes, in the principal value whose axis lies nearest to that of HSE06's largest.", "DD-PBE0": {"overlap_of_the_atoms'_spins": 0.99, "shells_with_the_same_sign_of_a": "8 of 8", "same_strongest_shell": true, "mean_change_in_the_largest_principal_value_percent": 8}, "r²SCAN": {"overlap_of_the_atoms'_spins": 0.98, "shells_with_the_same_sign_of_a": "8 of 8", "same_strongest_shell": true, "mean_change_in_the_largest_principal_value_percent": 10}, "PBEsol": {"overlap_of_the_atoms'_spins": 0.92, "shells_with_the_same_sign_of_a": "8 of 8", "same_strongest_shell": true, "mean_change_in_the_largest_principal_value_percent": 41}}, "host_crystal": {"space_group": "C2/m", "primitive_cell_Å": ["0.0000 2.9100 0.0000", "-1.3533 0.0000 5.4554", "5.9045 -1.4550 -0.0128"], "supercell_matrix": [[4, -1, 0], [1, -1, -2], [3, 2, 1]], "nearest_image_Å": 12.9}, "run_times": ["a rough start in PBEsol or PBEsol+U, an HSE06 relaxation, and the couplings in HSE06 and then in the three other methods, in VASP (190 atoms): 4,722 s on 16 vCPUs (Intel Xeon)."]}